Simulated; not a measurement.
{"formula": "Hf3Si2", "space_group": "P4/mbm", "property": "surface energy and work function", "of": {"face": "(1 1 0)", "terminations": ["half a plane of Si, with Hf at 0.49 Å beneath it as cut", "half a plane of Si, with Hf2Si2 at 1.22 Å beneath it as cut"]}, "method": {"name": "r²SCAN on a slab", "program": "dft", "known_error": "In our r²SCAN tests, work functions were 0.2 eV too low on average and up to 0.7 (37 faces of 16 crystals), and five elements' mean surface energies within 21% of measurement; compounds' are untested."}, "notes": ["The surface stress is rough: in our test on one face of a metal, it went from 0.8 to 1.9 N/m with the mesh and the thickness.", "The cut leaves half of one plane on each side, and a face that ends in a whole plane can have very different values.", "The cut breaks 27.6 Hf–Si (2.72 to 2.79 Å), 24.8 Hf–Hf (3.17 to 3.66 Å) and 1.4 Si–Si (2.45 Å) bonds per nm², for the two new faces together.", "The slab's two sides differ, so its energy and stress are their means, and any pair of numbers is in the order of the terminations.", "The slab is bare and stoichiometric. A learned potential (PET-OMat) chose its cut and starting positions, from which r²SCAN relaxed it, with its middle held. A reconstruction may have been missed, and no other thickness was tried.", "The values leave out spin–orbit coupling."], "values": {"mean_surface_energy_J_per_m2": 2.33, "work_function_eV": [4.17, 4.61], "mean_tensile_surface_stress_averaged_over_directions_N_per_m": 2.1, "outer_atoms_move_out_from_slab_middle_A": [{"Si": -0.15}, {"Si": -0.13}]}, "structure": {"cell": {"a": 7.001, "c": 3.659}, "sites": [["Hf", "2a", 0, 0, 0], ["Hf", "4h", 0.1731, 0.6731, 0.5], ["Si", "4g", 0.3765, 0.8765, 0]], "relaxed_in": "r²SCAN", "starting_structure": "a calculated one from the Materials Project", "slab": {"atoms": 60, "thickness_A": 14.9, "surface_cell": {"a": 7.32, "b": 9.9, "gamma": 90.0}}}, "ground_state": {"method": "r²SCAN", "program": "dft", "energy_above_hull_meV_per_atom": 0, "magnetic_order": "none"}, "notes_on_the_results": {"notes": ["Another cut of this face gives 2.41 J/m², as the mean of its two sides."]}, "run_times": {"this_property": ["The learned potential PET-OMat, screening and relaxations of candidate slabs, 4 runs (at most 112 atoms): from 29 s (1 face) to 2.1 min (11 faces) on 16 vCPUs, summing to 4.1 min.", "r²SCAN relaxation in a fixed cell, 5 runs (cell with vacuum): from 2.4 min (20 atoms, 60 k-points, 4 steps) to 48 min (60 atoms, 20 k-points, 5 steps) on 16 vCPUs, summing to 75 min.", "r²SCAN single point, 10 runs: from 16 s (10 atoms, 1,200 k-points) to 11 min (60 atoms, 48 k-points, cell with vacuum) on 16 vCPUs (AMD EPYC), summing to 22 min.", "Together these used 27 vCPU-hours.", "These runs were for 5 cuts of its faces together."]}}